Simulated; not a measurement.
{"material": "amorphous Sb₂₁In₂₀Ge₆Se₅₃", "nominal_atomic_percent": {"Ge": 6.0, "In": 20.0, "Sb": 21.0, "Se": 53.0}, "how_its_cells_were_made": "A learned potential (a NEP) cooled 6 melts of about 100 atoms (starting temperature 1200 K) at 0.7 to 2.1 K/ps, under 0.3 GPa, and another, PET-MAD, annealed them. VASP, in r²SCAN+rVV10 without spin, then relaxed each glass's atoms and volume at 0 K. The melts were cooled under a load, which was chosen to bring six trial glasses near their measured densities. So fast a quench leaves more disorder than a real glass has, and the composition may really crystallise or unmix.", "remarks": ["Some of these results are doubtful; see the notes after them."], "cell": "Number 4 of 5. One cell's values scatter about the glass's.", "atoms_in_the_cell": {"Ge": 6, "In": 20, "Sb": 22, "Se": 54}, "structure": {"method": "A learned potential's quench, last relaxed in r²SCAN+rVV10 by our DFT code.", "cubic_cell_side_angstrom": 14.385, "positions_angstrom": {"Ge": [[11.83, 5.08, 0.67], [4.92, 11.45, 13.65], [2.55, 2.19, 9.55], [8.93, 10.57, 9.77], [12.47, 8.26, 4.37], [10.74, 5.68, 9.5]], "In": [[3.12, 9.07, 8.17], [13.03, 2.29, 9.15], [6.64, 13.83, 6.29], [13.96, 5.9, 11.99], [7.21, 7.19, 8.4], [4.76, 13.11, 8.32], [6.85, 3.91, 14.16], [5.11, 0.4, 11.9], [1.7, 9.03, 13.5], [14.07, 2.66, 3.87], [3.22, 3.38, 2.54], [7.45, 12.2, 3.25], [7.67, 2.91, 10.39], [9.15, 4.56, 6.37], [3.4, 4.46, 13.02], [13.7, 14.17, 5.93], [9.99, 5.28, 2.86], [8.73, 10.23, 0.05], [14.18, 10.53, 6.32], [10.06, 0.26, 4.69]], "Sb": [[0.04, 5.56, 3.79], [9.02, 13.49, 12.43], [10.4, 14.38, 10.06], [4.28, 5.11, 7.38], [5.67, 7.93, 13.03], [9.8, 6.62, 11.89], [6.77, 1.53, 3.07], [13.48, 8.84, 0.33], [13.48, 7.9, 7.25], [1.16, 6.1, 6.38], [13.4, 10.21, 10.5], [11.07, 12.46, 7.89], [0.25, 1.75, 14.15], [12.5, 1.47, 12.22], [1.35, 13.37, 12.53], [13.24, 11.7, 3.04], [8.67, 8.54, 4.7], [12.32, 12.1, 13.73], [6.62, 12.79, 10.42], [10.98, 0.19, 14.29], [4.88, 6.93, 5.1], [3.0, 0.99, 5.45]], "Se": [[0.73, 1.97, 6.49], [0.91, 12.29, 4.65], [11.4, 0.78, 6.94], [6.83, 4.58, 7.97], [11.15, 3.97, 4.8], [7.48, 1.62, 12.79], [7.53, 5.2, 11.78], [1.02, 3.48, 12.37], [7.98, 0.62, 8.99], [9.86, 10.91, 12.06], [11.25, 9.82, 8.87], [12.52, 8.22, 12.0], [4.43, 7.05, 9.23], [8.73, 3.43, 1.48], [2.36, 5.79, 2.64], [4.44, 2.55, 0.4], [5.23, 10.67, 11.48], [4.09, 9.48, 0.4], [7.97, 1.84, 5.41], [11.69, 10.54, 5.12], [4.59, 3.0, 10.99], [11.41, 4.52, 12.72], [5.02, 5.9, 0.19], [13.72, 12.49, 8.1], [13.98, 6.27, 0.39], [7.19, 9.65, 2.88], [8.78, 12.38, 5.56], [3.04, 11.46, 7.32], [2.16, 6.85, 12.04], [10.02, 3.46, 8.97], [0.16, 12.42, 0.72], [7.86, 7.81, 0.01], [7.93, 8.42, 10.54], [4.28, 1.4, 7.92], [12.84, 2.94, 1.3], [2.71, 14.19, 10.38], [10.7, 11.24, 1.41], [10.6, 7.87, 2.74], [6.29, 8.71, 6.46], [1.72, 10.93, 11.62], [3.86, 13.54, 14.02], [14.36, 9.16, 2.94], [9.91, 6.87, 7.54], [2.56, 8.2, 5.63], [5.32, 13.72, 3.76], [8.74, 14.32, 2.28], [13.32, 13.58, 11.22], [0.7, 8.46, 9.34], [6.93, 12.14, 0.28], [13.13, 5.36, 9.39], [12.53, 0.26, 3.54], [4.45, 3.08, 4.85], [1.72, 1.28, 2.85], [7.79, 6.05, 4.38]]}}, "density": {"method": "The volume that VASP's r²SCAN+rVV10 gave after the learned potential's quench.", "known_error": "It was about 4% under the measured density in 32 chalcogenide glasses and films.", "g_per_cm3": 5.4}, "thermal_conductivity": {"method": "Calculated by the harmonic theory of Allen and Feldman, in r²SCAN+rVV10 without spin, by our plane-wave PAW DFT code. That relaxed the cell's atoms again at its volume, to 0.003 eV/Å, and found its force constants by perturbation theory, at 300 eV and Γ. They were interpolated to 4×4×4 wavevectors, with the long-ranged forces of the Born charges. A mode's diffusivity sums its couplings to the others by the heat flux, and we gave that sum's delta function a Gaussian's standard deviation of 0.37 meV, which is four spacings of the lower half of the modes. The modes have Bose–Einstein statistics, and the structure is frozen at every temperature. Anharmonicity, the long free paths of sound waves, any electrons' heat and a film's interfaces are left out.", "known_error": "It usually reads low, and it failed its check on changes. For about 35 chalcogenide glasses and films at room temperature, it gave a median of about 0.75 of the measured value, and 0.6 to 1.15 for eight in ten. Most bulk selenides read about 0.7, as did Ge₂Sb₂Te₅, the best-measured film, while one laboratory's films and two Te-rich glasses mostly read high. It followed the changes among bulk Ge–Ga–Se glasses, but among like tellurides it did worse than assuming none. Other temperatures are unchecked, and many such glasses soften or crystallise below 600 K.", "at_300_k_w_per_m_k": 0.207, "along_x_y_and_z_at_300_k_w_per_m_k": [0.215, 0.205, 0.2], "by_temperature_w_per_m_k": {"100 K": 0.182, "150 K": 0.196, "200 K": 0.202, "250 K": 0.205, "300 K": 0.207, "400 K": 0.208, "500 K": 0.209, "600 K": 0.209}}, "dielectric_response": {"method": "Perturbation theory in r²SCAN+rVV10 by our DFT code, on one shifted k-point, with the ions' part from the harmonic modes at Γ. One soft mode can dominate that part in a cell.", "known_error": "These weren't checked against measurements, and defect levels in a quenched cell's gap can inflate them. In 99 chalcogenide cells the electronic constant was a median 6% above that of a method in VASP, and the static one 9%. In this cell, the program warned that the k-points may be too few for this response.", "electronic_dielectric_constant": 12.0, "static_dielectric_constant": 32.4, "mean_born_charges_e": {"Ge": 2.16, "In": 3.25, "Sb": 2.6, "Se": -2.5}}, "notes_on_the_results": {"remarks": ["3 of the 6 melts showed Bragg peaks at first, and ended amorphous only when cooled again, faster.", "1 of the 6 melts ended with crystallites or stacked layers, and is left out."]}, "run_times": ["r²SCAN+rVV10 relaxation, perturbation theory with a field and Allen–Feldman sums in our DFT code (102 atoms): 1,041 s on 16 vCPUs (AMD EPYC)."]}